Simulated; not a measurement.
{"formula": "TlAuHfTe3", "space_group": "P2_1/m", "property": "Bader charges", "method": {"name": "r²SCAN+rVV10, with Bader's analysis of the density", "program": "our DFT code", "known_error": "In our tests on over 100 crystals, our DFT code's and VASP's mean charges of an element differed by 0.01 e in the median, and by about 0.3 e at most, in perchlorates, where our DFT code's match a calculation with all the electrons."}, "notes": ["Sites are numbered by element in the order of the structure's list, and are given only where an element's atoms differ by 0.05 e or more.", "A Bader charge is not an oxidation state: in a salt it's usually smaller, and in an alloy it also counts how the atoms share the space.", "Our own script averages the atoms' charges, and gives any maximum of the density on a bond between two like atoms of a non-metal or metalloid to those atoms.", "The values leave out spin–orbit coupling.", "The remaining notes are on the crystal's structure and ground state.", "The ground state's two gaps alone don't show whether spin–orbit coupling has inverted the bands.", "Without spin–orbit coupling, a narrow gap in r²SCAN+rVV10 of a compound of Sb, Te, Hg or Tl can be too wide as well as too narrow.", "With spin–orbit coupling a gap in r²SCAN+rVV10 is usually too narrow, unless the bands are inverted, so it needn't be nearer the real one than the gap without."], "values": {"mean_charges_e": {"Tl": 0.5, "Au": -0.37, "Hf": 1.83, "Te": -0.66}, "charges_of_unlike_sites_e": {"Te1": -0.64, "Te2": -0.4, "Te3": -0.93}, "mean_basin_volumes_Å3": {"Tl": 30.0, "Au": 23.3, "Hf": 14.7, "Te": 35.6}}, "structure": {"cell": {"a": 8.562, "b": 4.118, "c": 10.589, "beta": 110.67}, "sites": [["Tl", "2e", 0.2322, 0.25, 0.2112], ["Au", "2e", 0.4193, 0.25, 0.8925], ["Hf", "2e", 0.7944, 0.25, 0.3241], ["Te", "2e", 0.4236, 0.25, 0.6375], ["Te", "2e", 0.7758, 0.25, 0.0529], ["Te", "2e", 0.9454, 0.25, 0.6241]], "relaxed_in": "r²SCAN+rVV10", "starting_structure": "a calculated one from the Alexandria database"}, "ground_state": {"method": "r²SCAN+rVV10", "program": "our DFT code", "energy_above_hull_meV_per_atom": 0, "magnetic_order": "none"}, "run_times": {"this_property": ["Our DFT code, r²SCAN+rVV10 single point with Bader charges (12 atoms, 120 k-points): 17 s on 16 vCPUs (Intel Xeon)."]}}